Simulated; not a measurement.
{"material": "amorphous Tm₂O₃ on Si", "family": "amorphous insulators on silicon, germanium and other cubic channels", "design": {"channel": "Si", "host": "Tm", "guest": null, "share": 0.1, "nitrogen": 0}, "what": "band alignment of amorphous Tm₂O₃ and Si(001), as the mean of 10 stacks", "method": "A stack is periodic, with two abrupt interfaces on Si(001), and has no native oxide, interlayer or hydrogen. No fixed charge is added. The insulator has just enough extra anions to take the electrons of the faces' cut bonds. The insulator was melted and quenched between the faces by the learned potential PET-MAD, with every mass set to 25 u, under restraints that keep the channel whole, its back bonds free of anions, the anions apart and the film unpolarised. Then r²SCAN relaxed it for up to about eight steps at one k-point, with the channel's inner planes held, and lined up the two sides by the potentials at their atoms. The insulator's edges are medians over 4 cells of the glass alone, which PET-MAD quenched and r²SCAN relaxed. They are from PBE0 with 1/ε∞ of exact exchange, in one snapshot of PET-MAD's zero-point and 300 K vibrations. The channel's edges are HSE06's at r²SCAN's lattice, with the valence edge raised as spin–orbit coupling raises r²SCAN's. The code is our DFT code, but for the channel's lattice and spin–orbit shift and the glass's ε∞, which are VASP's. VASP is version 6.6.1, in our patched build r9 for the channel, and its unpatched build for the permittivity. Stacks and cells of the glass are tested by their structures, with limits of our own, and those that fail are left out of the means. A stack fails if no chain of bonds leads through its insulator, if it holds a molecule of N₂, or if it partly crystallised. A cell of the glass fails for either of the last two reasons, and also counts as partly crystallised if neighbouring cations' bond-order vectors q₆ overlap by over 0.5 on average. One with a bond between two anions is also run in r²SCAN on 2×2×2 k-points, and fails unless it has a gap of at least 0.5 eV there. Any that fail several tests are counted under only one. The method's own check against measurements was made without these tests. The optical permittivity is from r²SCAN in VASP.", "check_against_measurements": {"summary": "This method failed its check, against internal photoemission from one group on 12 channels and photoemission from seven groups on silicon. Between channels, a change in the insulator's conduction edge over the channel's valence edge was 0.68 eV off (root mean square), where 0.5 was allowed and predicting no change gives 0.70. A change of insulator was 0.69 eV off for electrons, against 0.64, and 0.87 for holes, against 0.92. Without silica, both were about twice as far off as predicting no change. Against internal photoemission, the conduction edges of insulators other than silica lay 0.5 eV too low on silicon, on average, and 0.5 eV too high on germanium. Barriers for holes were 0.7 eV too high on average, and Al₂O₃'s and HfO₂'s on silicon 0.9 to 2.3 eV too high. Nine of the alloy channels weren't compared, SiGe among them. The channel's gap, which the barrier for electrons subtracts, is unchecked, as are the density, the permittivity and the bonds.", "properties": {}}, "known_limit": "Where our DFT code holds a lanthanide's 4f shell in the core, it uses pslibrary's PAW files with an added f projector. That projector was set by agreement with VASP, so a repeat in VASP isn't wholly independent.", "caveats": ["The potential feels no long-range field, and it sets where the ions near the interface end up, and so the interface's dipole. Melting eight pairs again in r²SCAN moved their mean barriers by up to 0.7 eV, and the standard errors leave that out.", "A stack has a gap if r²SCAN gives it over 0.3 eV at its one k-point. The others are averaged in, and the mean is unsound if they are the majority.", "The learned potential treated Tm as Lu. DFT has Tm with its 4f shell in the core, so the edges leave out any 4f levels.", "By our own rule, a cell is partly crystallised if its cations' strongest Bragg peak is over half a perfect crystal's. Glassy ones have 0.15 to 0.4 of it, and some lie between.", "The hybrid's gaps of these glasses can miss those of real films by about 2 eV either way. Silica's is 9.9 eV against a measured 8.9 (Afanas'ev and Stesmans, 2000)."], "percent_of_stacks_with_a_gap": 90.0, "channel_gap_ev": 1.117, "values": {"electron_barrier_ev": 1.733, "hole_barrier_ev": 2.553, "insulator_gap_ev": 5.403, "density_g_cm3": 8.898, "optical_permittivity": 3.731}, "standard_errors_of_sampling": {"electron_barrier_ev": 0.174, "hole_barrier_ev": 0.112, "insulator_gap_ev": 0.145, "density_g_cm3": 0.068, "optical_permittivity": 0.022}, "standard_deviation_between_stacks_ev": 0.287, "with_the_glass_edges_from": {"r2scan": {"electron_barrier_ev": 1.149, "hole_barrier_ev": 1.554}, "hse06": {"electron_barrier_ev": 1.479, "hole_barrier_ev": 2.215}, "dielectric_dependent_pbe0_at_rest": {"electron_barrier_ev": 1.867, "hole_barrier_ev": 2.722}}, "tests_of_the_structures": {"stacks": {"calculated": 10, "passed": 10}, "cells_of_the_glass": {"calculated": 6, "passed": 4, "partly_crystallised": 2}}, "definitions": "The barrier for holes is the channel's valence edge less the insulator's, and that for electrons is the insulator's conduction edge less the channel's. By our own rule, the glass's valence edge passes over one filled level for every 20 anions, which in oxides usually puts it 0.2 to 0.7 eV under the highest, and with nitrogen can put it further. Its conduction edge passes over up to as many empty levels that are spread over fewer than ten atoms.", "run_times": ["r²SCAN and HSE06 on the channel's crystal in our DFT code (8 atoms): 26 s on 16 vCPUs (Intel Xeon).", "melt, quench and vibrations of the glass with PET-MAD, 6 runs (100 atoms): 1,040 to 2,305 s each on 4 vCPUs (AMD EPYC, Intel Xeon).", "r²SCAN relaxation of the glass in our DFT code, 6 runs (100 atoms): 101 to 878 s each on 16 vCPUs (AMD EPYC, Intel Xeon).", "levels of the glass in our DFT code, once with HSE06 and twice with dielectric-dependent PBE0, 6 runs (100 atoms): 205 to 472 s each on 16 vCPUs (AMD EPYC, Intel Xeon).", "melt and quench of the insulator on the channel with PET-MAD, 10 runs (214 atoms): 409 to 1,300 s each on 16 vCPUs (AMD EPYC, Intel Xeon).", "r²SCAN relaxation of the stack in our DFT code, 10 runs (214 atoms): 147 to 475 s each on 16 vCPUs (AMD EPYC, Intel Xeon)."]}